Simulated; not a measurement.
{"formula": "NiRhO4", "space_group": "Cmmm", "property": "orbital make-up of the electronic states", "method": {"name": "r²SCAN+U (U = 2.4 eV on Ni), with Löwdin's projections of the states", "program": "our DFT code", "known_error": "In our tests on eleven compounds of Cr to Ni, VASP's U, which acts on other orbitals than our DFT code's, gave the d states 1 to 9 points more of the valence edge, in one made the lowest empty state another band's, and moved the d states' centre up by up to 0.4 eV and the anion's p down by up to 0.6 in the five where those were compared, while another choice of orbitals often changes a share by 10 to 60% of itself."}, "notes": ["Our DFT code projects the states on free atoms' orbitals, made orthogonal by Löwdin's method, and our own script averages over energy, so counts and shares are approximate.", "A shell's centre is the mean energy of the middle 80% of its filled states, over all its element's atoms, and its marks are the means around their 10% and 90% points. Its count includes its share of the bonds, so a formally empty shell has one too.", "What a shell has below the lowest energy that is counted, as in the 2s bands of N, O and F, is left out, so its count can be short.", "Energies are from the Fermi level, and states are counted down to −12 eV. A shell may have gaps between its marks, so its centre is a mean and needn't be a level. Weight in a distant band can pull a mark far out, and the centre too.", "The U lowers the filled states of the shell that it acts on and raises the empty ones, so these figures depend on its size.", "Densities of states are of both spins, and are converged to about 5%, except beside narrow peaks and in dips. Those at the Fermi level are averaged over about 0.1 eV, so beside a steep edge they take in its tail.", "The rest of the states lies in shells that aren't named, such as most elements' outer s, or in no orbital, as between the atoms. Most metals' empty p shells aren't projected on, so their neighbours' counts and shares take in part of that weight.", "The remaining notes are on the crystal's structure and ground state.", "r²SCAN+U can choose the wrong magnetic order, or give one to a crystal that really has none."], "caution": "The crystal's structure or ground state is in some doubt; see the notes after the results.", "structure": {"cell": {"a": 6.209, "b": 6.293, "c": 3.032}, "sites": [["Ni", "2a", 0, 0, 0], ["Rh", "2c", 0.5, 0, 0.5], ["O", "4h", 0.197, 0, 0.5], ["O", "4i", 0, 0.3033, 0]], "relaxed_in": "r²SCAN+U (U = 2.4 eV on Ni)", "starting_structure": "a calculated one from the Open Quantum Materials Database"}, "values": {"filled_shells": {"Ni 3d": {"electrons_per_atom": 8.0, "centre_eV": -3.57, "lower_mark_eV": -6.2, "upper_mark_eV": -1.4}, "Rh 4d": {"electrons_per_atom": 6.7, "centre_eV": -4.05, "lower_mark_eV": -7.0, "upper_mark_eV": -0.8}, "O 2p": {"electrons_per_atom": 4.8, "centre_eV": -3.68, "lower_mark_eV": -6.8, "upper_mark_eV": -0.8}}, "states_at_the_fermi_level_per_eV_per_atom": 0.43, "mean_states_per_eV_per_atom_in_ranges_from_the_fermi_level": {"−1.5 to 0 eV": 0.74, "−0.3 to 0 eV": 0.56, "0 to 0.3 eV": 0.36, "0 to 1.5 eV": 0.33}, "shares_at_the_fermi_level_percent": {"O 2p": 57, "Rh 4d": 29, "Ni 3d": 11, "the rest": 3}, "states_at_the_fermi_level_per_eV_per_atom_of_its_element": {"Ni 3d": 0.29, "Rh 4d": 0.74, "O 2p": 0.37}}, "ground_state": {"method": "r²SCAN+U", "program": "our DFT code", "energy_above_hull_meV_per_atom": 90, "magnetic_order": "ferrimagnetic"}, "notes_on_the_results": {"notes": ["Within 1.5 eV of the Fermi level the density of states, per eV and atom and averaged over about 0.1 eV, is highest (1.04) at −1.40 eV. Within 1.5 eV of the Fermi level it is lowest (0.071) at +1.40 eV.", "The remaining notes are on the crystal's structure and ground state.", "The electrons with a U may settle in several states, and this is the lowest that a search found in this cell.", "The crystal comes out as a metal with its U, which suits insulators: a U favours moments, and an order of charges or orbitals that would open a gap can be missed.", "The ground state leaves out spin–orbit coupling, which is strong on Rh, and can change or remove the moments, and with them the order and any gap."]}, "run_times": {"this_property": ["Our DFT code, r²SCAN+U single point with density of states (6 atoms, 768 k-points, 4,950-point k-mesh for the density of states, spin-polarised): 25 s on 16 vCPUs (AMD EPYC)."]}}